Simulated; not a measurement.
{"formula": "C16H20CoN14", "space_group": "P-1", "property": "effective masses", "method": {"name": "r²SCAN+rVV10 without spin–orbit coupling or phonons, as the bare bands' conductivity masses, averaged over each edge's carriers at 300 K", "program": "The DFT code and BoltzTraP2 26.3.1"}, "notes": ["A carrier's mass is the harmonic mean over directions.", "The distance to the next band is the least at one k-point, among the states within 0.1 eV of the edge.", "A density-of-states mass is that of one band with both spins which would hold as many carriers.", "The moments are held in their order, which a real crystal may have lost at 300 K. Another order, even of nearly the same energy, can halve or double a heavy mass.", "Values are capped at 50 mₑ. A heavier mass is only rough, and the interpolation's noise can make it far too light.", "Coordinates of k are in the reciprocal axes of the conventional cell.", "The remaining notes are on the crystal's structure and ground state.", "Without a U, the gap in r²SCAN+rVV10 of a compound with moments on an open d shell can be several times too narrow.", "r²SCAN+rVV10 can choose the wrong magnetic order, or give one to a crystal that really has none."], "caution": "Some of these results are doubtful; see the notes after them.", "values": {"electron_mass_mₑ": "over 50", "electron_masses_by_direction_mₑ": {"at 2° from a": "over 50", "at 4° from the normal to the ac plane": "over 50", "at 10° from c": "over 50"}, "electron_density_of_states_mass_mₑ": 12, "effective_density_of_conduction_states_at_300_K_per_cm3": 1e+21, "conduction_bottom_at": "Γ", "distance_to_the_next_conduction_band_of_its_spin_eV": 0.4, "distance_to_the_conduction_bottom_of_the_other_spin_eV": 0.4, "hole_mass_mₑ": 27, "hole_masses_by_direction_mₑ": {"at 8° from [101]": 11, "at 15° from [11−1]": 48, "at 14° from [1−10]": "over 50"}, "hole_density_of_states_mass_mₑ": 11, "effective_density_of_valence_states_at_300_K_per_cm3": 9.6e+20, "valence_top_at": "zone-boundary point k = (0, 0, 0.5)", "distance_to_the_next_valence_band_of_its_spin_eV": 0.13, "distance_to_the_valence_top_of_the_other_spin_eV": 0.05}, "structure": {"cell": {"a": 6.529, "b": 8.025, "c": 9.312, "alpha": 68.69, "beta": 81.21, "gamma": 83.96}, "sites": [["Co", "1a", 0, 0, 0], ["C", "2i", 0.0373, 0.1855, 0.6715], ["C", "2i", 0.1425, 0.7251, 0.8381], ["C", "2i", 0.1461, 0.9197, 0.2933], ["C", "2i", 0.2277, 0.6205, 0.0862], ["C", "2i", 0.2963, 0.3766, 0.553], ["C", "2i", 0.298, 0.2966, 0.7313], ["C", "2i", 0.3792, 0.1128, 0.1408], ["C", "2i", 0.4152, 0.0662, 0.3125], ["N", "2i", 0.1082, 0.3054, 0.5347], ["N", "2i", 0.1311, 0.7257, 0.7137], ["N", "2i", 0.1384, 0.1632, 0.7881], ["N", "2i", 0.143, 0.7434, 0.9711], ["N", "2i", 0.2064, 0.0054, 0.1471], ["N", "2i", 0.2528, 0.941, 0.3962], ["N", "2i", 0.2974, 0.5221, 0.1964], ["H", "2i", 0.0594, 0.3249, 0.431], ["H", "2i", 0.2243, 0.876, 0.5136], ["H", "2i", 0.2558, 0.3989, 0.7839], ["H", "2i", 0.2849, 0.5225, 0.5083], ["H", "2i", 0.3367, 0.2553, 0.0865], ["H", "2i", 0.3949, 0.1851, 0.3449], ["H", "2i", 0.4323, 0.333, 0.4885], ["H", "2i", 0.4492, 0.2363, 0.7647], ["H", "2i", 0.4308, 0.9973, 0.6645], ["H", "2i", 0.5168, 0.0806, 0.071]], "relaxed_in": "r²SCAN+rVV10", "starting_structure": "a measured one from the Crystallography Open Database"}, "ground_state": {"method": "r²SCAN+rVV10", "program": "dft", "energy_above_hull_meV_per_atom": 207, "magnetic_order": "ferromagnetic", "kind_of_order_is_decided_in_this_method": false}, "notes_on_the_results": {"notes": ["Electrons, whose edge lies at Γ: 60 mₑ at 2° from a, 150 at 4° from the normal to the ac plane and 330 at 10° from c, with a harmonic mean of 110. Their density-of-states mass, that of one band with both spins which would hold as many carriers as all their valleys do, is 11.8 mₑ. At the edge's own wavevector, the next band of its spin lies 0.49 eV higher. Among the states within 0.1 eV of the edge, that vertical distance falls to about 0.40 eV. The other spin's edge lies about 0.40 eV higher.", "Holes, whose edge lies at the zone-boundary point k = (0, 0, 0.5): 11.4 mₑ at 8° from [101], 48.1 at 15° from [11−1] and 310 at 14° from [1−10], with a harmonic mean of 26.9. Their density-of-states mass, that of one band with both spins which would hold as many carriers as all their valleys do, is 11.4 mₑ. At the edge's own wavevector, the next band of its spin lies 0.83 eV lower. Among the states within 0.1 eV of the edge, that vertical distance falls to about 0.13 eV. The other spin's edge lies about 0.05 eV lower.", "HSE06 puts the conduction bottom at zone-boundary point k = (0, 0.5, 0), so the electrons' masses may differ from these.", "HSE06 puts the valence top at zone-boundary point k = (0, 0.5, 0.5), so the holes' masses may differ from these.", "The gap of these bands, 1.75 eV, is well under HSE06's, 3.65, but HSE06 can overstate the gaps of such compounds, so either may be the nearer.", "The remaining notes are on the crystal's structure and ground state.", "Its volume ends 6% smaller than in the measured structure from which it began. The calculation leaves out thermal and zero-point expansion.", "The magnetic order is undecided, since the lowest states are too close to rank with confidence.", "With one of its ions in another spin state, the crystal lies lower than in the state to which the values belong."], "on_the_method": {"known_error": "We have no test on magnets or on crystals of molecules or on bands as narrow as its electrons' and holes', whose masses depend strongly on the functional, and whose real carriers often hop as small polarons."}}, "run_times": {"this_property": ["r²SCAN+rVV10 single point with band energies, 5 runs (51 atoms, 96 k-points, spin-polarised): from 60 s (bands at 1 k-point) to 2.6 min (bands at 320 k-points) on 16 vCPUs (Intel Xeon), summing to 8.6 min.", "BoltzTraP2, band interpolation and Boltzmann transport (51 atoms, 6 bands, 223 irreducible k-points): 3 s on 4 vCPUs (AMD EPYC).", "Together these used 2.3 vCPU-hours."]}}